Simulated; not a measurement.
{"formula": "Tl3Ce3US8", "space_group": "R-3m", "property": "magnetic ordering temperature, exchange couplings and magnons", "method": {"name": "r²SCAN linear response, with a classical Monte Carlo", "program": "The DFT code and UppASD 6.0.2", "known_error": "Our tests had too few crystals with such spins to give its error."}, "notes": ["These values belong to the calculated collinear order, which may well not be the real one, and another order would have others.", "Because of the f moments of Ce and U, none of the figures below is given as a value.", "The spins are turned slightly, with all the electrons free to relax, and the energy is mapped on E = −Σ J e·e over pairs of unit vectors, so a positive J favours parallel spins.", "The response is on a k-mesh of 64 points, with 162 empty bands and a smearing of 0.05 eV.", "The Curie–Weiss temperature is much rougher than an ordering temperature, and can have the wrong sign where couplings compete.", "The remaining notes are on the crystal's structure and ground state.", "r²SCAN leaves the 4f electron of trivalent Ce at the Fermi level, which can make an insulator a metal. A partly filled 4f shell has several states in r²SCAN, and a calculation can end in one that is up to 0.1 eV per atom above the lowest.", "A partly filled 5f shell has several states in r²SCAN, and a calculation can end in one that is up to 0.1 eV per atom above the lowest, with another gap and another ranking of the magnetic orders.", "The ground state's moments on uranium are the spins alone, without the orbital moments that spin–orbit coupling brings. The real moments on uranium, and their order, may be quite different, or they may vanish.", "r²SCAN puts the filled 5f levels of uranium too high and the empty ones too low, so the real gap may be much wider than r²SCAN's.", "r²SCAN+rVV10 can choose the wrong magnetic order, or give one to a crystal that really has none."], "caution": "Some of these results are doubtful; see the notes after them.", "structure": {"cell": {"a": 8.332, "c": 22.142}, "sites": [["Tl", "9d", 0.5, 0, 0.5], ["Ce", "9e", 0.5, 0, 0], ["U", "3a", 0, 0, 0], ["S", "6c", 0, 0, 0.2648], ["S", "18h", 0.1595, 0.8405, 0.0661]], "relaxed_in": "r²SCAN+rVV10", "starting_structure": "a calculated one from the Alexandria database"}, "values": {"curie_temperature_K": null}, "ground_state": {"method": "r²SCAN+rVV10", "program": "dft", "energy_above_hull_meV_per_atom": 52, "magnetic_order": "ferromagnetic", "kind_of_order_is_decided_in_this_method": false}, "notes_on_the_results": {"notes": ["In this calculation it is an insulator, with a gap of 0.26 eV. That is judged on a k-mesh, between whose points so narrow a gap may close. Its spins are Ce 1.00 and U 2.00 μB, with what they induce around them. Spin–orbit coupling is left out, and the functional describes the f moments of Ce and U badly, so what follows may be far from the truth.", "The chief couplings in meV, each with the first atom's number of such neighbours: Ce–Ce +0.09 (2.67 at 4.17 Å), +0.05 (1.33 at 4.17 Å), +0.07 (4 at 7.22 Å); Ce–U +1.33 (1.33 at 4.17 Å), +0.43 (0.667 at 4.17 Å), +0.14 (1.33 at 7.22 Å), +0.07 (0.667 at 7.22 Å); U–U −0.05 (2 at 8.81 Å), −0.01 (4 at 8.81 Å).", "All of one atom's couplings add up to: Ce +2.79, U +7.21 meV. The model fades them out between 7 and 14 Å, and each sum is of the faded ones, though the chief couplings are given whole. Pairs that the crystal's symmetry relates have different couplings in this order, which no Heisenberg model on a rigid lattice would give. One cause may be that the order strains the cell, so that the pairs' lengths differ from those listed by up to 0.02 Å. The couplings are therefore averaged, and then add up to: Ce +2.79, U +7.21 meV.", "Cooled in UppASD, the model ends in another collinear order, 0.03 meV per spin below this order. That gain is 1.7% of the cooled state's energy. In that state the U–U pairs at 8.81 Å that are parallel in this order have a mean cosine of −1.00, and the Ce–Ce pairs at 9.75 Å that are parallel in this order have a mean cosine of −1.00. That is for the averaged couplings. With those that were calculated, a small turn lowers this order's energy.", "In a classical Monte Carlo (UppASD) the cooled state orders at 9.8 K, against 17 K in mean field. That state isn't the collinear order that was calculated. In one direction its order has next to no stiffness, since its layers or chains are hardly coupled or since couplings cancel, and a lone layer or chain of such spins never quite orders. So the Monte Carlo's figure is only an estimate: the temperature at which the order spreads across the finite sample that was simulated, or across one of its layers. Whether and where the real crystal orders would depend on its anisotropy and on quantum fluctuations, which are left out. The Curie–Weiss temperature is +17 K for these classical spins.", "In our tests this response put near neighbours' couplings up to about 4 meV too far in favour of the order that it started from. With couplings as weak as these, that can decide whether the order is stable, and raise its temperature and its magnons' energies and speeds.", "With the same couplings, quantum spins that all had one S would have mean-field and Curie–Weiss temperatures (S + 1)/S times as large as these classical ones. But the model's moments differ in size, and if the real spins do too, no such factor holds.", "The remaining notes are on the crystal's structure and ground state.", "The magnetic order is undecided, since no other order was obtained on this structure.", "A distortion to a lower symmetry strains the crystal by up to 0.3% and shifts atoms by up to 0.01 Å, which is averaged out in the structure that is given."]}, "run_times": {"this_property": ["r²SCAN single point (15 atoms, 36 k-points, spin-polarised, light settings): 3.5 min on 4 vCPUs (Intel Xeon).", "r²SCAN single point with exchange couplings (15 atoms, 4×4×4 k-mesh, spin-polarised): 13 min on 32 vCPUs (Intel Xeon).", "UppASD, classical Heisenberg Monte Carlo temperature scan with the model's ground state (4 spins and 180 couplings per cell, supercells of some thousands of spins): 87 s on 16 vCPUs (AMD EPYC).", "Together these used 7.6 vCPU-hours."]}}